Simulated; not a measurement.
{"formula": "Li2Pd3B", "space_group": "P4_332", "property": "relaxed structure and ground state", "method": {"name": "vdW-DF3-opt2", "program": "VASP 6.6.1", "in_general": "The crystal is relaxed with density functional theory in VASP, a plane-wave PAW code, using vdW-DF3-opt2, a nonlocal van der Waals functional, with spin. DFT starts from a learned potential's guess (PET-MAD or PET-OMat) where that lies near the starting structure, and from the starting structure too where the guess goes far. A few collinear magnetic orders are tried wherever a moment survives, and the relaxation keeps the starting symmetry unless such an order lowers it. All this is at 0 K, for perfectly ordered crystals, without zero-point energy, spin–orbit coupling or a Hubbard U. VASP gives the energies, forces and stresses, and our own optimiser moves the atoms and the cell, with the stress corrected for the finite cutoff."}, "values": {"volume_Å3_per_atom": 12.94, "density_g_per_cm3": 7.35, "formation_energy_eV_per_atom": -0.447, "band_gap_eV": 0.0, "magnetic_order": "none"}, "structure": {"cell": {"a": 6.772}, "sites": [["Li", "8c", 0.4453, 0.4453, 0.4453], ["Pd", "12d", 0.125, 0.6945, 0.5555], ["B", "4a", 0.125, 0.125, 0.125]], "relaxed_in": "vdW-DF3-opt2", "starting_structure": "a measured one from the Crystallography Open Database", "before_relaxation": {"space_group": "P4_332", "cell": {"a": 6.753}, "sites": [["Li", "8c", 0.4428, 0.4428, 0.4428], ["Pd", "12d", 0.125, 0.6958, 0.5542], ["B", "4a", 0.125, 0.125, 0.125]]}}, "measured": ["Measured at an unlisted temperature: a = 6.753 Å (Eibenstein and Jung, Journal of Solid State Chemistry, 1997; COD 1511224). The relaxed volume is 0.8% larger. In the measured cell, the relaxed fractional coordinates put every atom within 0.03 Å of its measured place."], "notes_on_the_results": {"notes": ["Relaxed Li₂Pd₃B: space group P4_332, 24 atoms in the primitive cell, 12.94 Å³ per atom, 7.35 g/cm³", "Neighbours: Li has 3 Li at 2.58 Å and 9 Pd (3 at 2.73, 3 at 2.84 and 3 at 2.85 Å). Pd has 2 B at 2.14 Å (151° apart), 6 Li (2 at 2.73, 2 at 2.84 and 2 at 2.85 Å) and 6 Pd (4 at 2.79 and 2 at 2.99 Å). B has 6 Pd at 2.14 Å.", "Formation energy: −0.447 eV per atom, from bcc Li (space group Im-3m), fcc Pd (space group Fm-3m, ferromagnetic in vdW-DF3-opt2, unlike the real metal) and α-rhombohedral B (space group R-3m).", "Magnetism: no moments. No lower state came from starting with parallel spins.", "Band gap (vdW-DF3-opt2): none, so it is a metal. The density of states at the Fermi level, averaged over about 0.1 eV, is 0.41 per eV per atom."]}, "run_times": {"this_calculation": ["VASP, vdW-DF3-opt2 single point, 4 runs (24 atoms): from 53 s (3×3×3 k-mesh, spin-polarised, light settings) to 2.2 min (5×5×5 k-mesh, spin-polarised, light settings) on 32 vCPUs (Intel Xeon), summing to 5.8 min.", "The learned potential PET-OMat, finite-difference Hessian to precondition DFT's relaxation (24 atoms): 9 s on 4 vCPUs (AMD EPYC).", "VASP, vdW-DF3-opt2 relaxation (24 atoms, 54 k-points, 3 steps): 3.3 min on 32 vCPUs (AMD EPYC).", "VASP, vdW-DF3-opt2 single point with band energies (24 atoms, 128 k-points, bands at 36 k-points): 2.5 min on 32 vCPUs (AMD EPYC).", "Together these used 6.2 vCPU-hours."]}}